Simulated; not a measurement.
{"formula": "CuGaO2", "space_group": "R-3m", "property": "pair of antisites", "of": {"defect": "Cu and Ga on each other's sites", "charge": 0}, "method": {"name": "r²SCAN supercell, relaxed in a fixed cell", "program": "dft", "known_error": "It wasn't checked against measurement; in seven tests a larger cell changed it by up to 0.34 eV, and may change it by more where the two atoms aren't neighbours or leave their sites."}, "notes": ["Two nearby atoms of unlike elements, from among Cu and Ga, were exchanged in a supercell of 100 atoms that repeats every 10.3 Å, and all atoms were relaxed in the fixed cell.", "Only the neutral defect was calculated, though in a crystal with a gap a charged one may cost less.", "The remaining notes are on the crystal's structure and ground state.", "r²SCAN puts Cu's and Ag's filled d levels too high, so such a compound's gap is typically 0.8 to 1.5 eV too narrow, and can close."], "values": {"energy_to_exchange_two_nearby_atoms_eV": 2.96}, "structure": {"cell": {"a": 2.966, "c": 17.148}, "sites": [["Cu", "3a", 0, 0, 0], ["Ga", "3b", 0, 0, 0.5], ["O", "6c", 0, 0, 0.1079]], "relaxed_in": "r²SCAN", "starting_structure": "a calculated one from the Materials Project"}, "ground_state": {"method": "r²SCAN", "program": "dft", "energy_above_hull_meV_per_atom": 0, "magnetic_order": "none"}, "notes_on_the_results": {"notes": ["The pair is Cu–Ga (3.33 Å), whose exchange takes 2.96 eV.", "The mean distance to the atoms that were nearest to each site goes from 1.85 to 1.90 Å with Ga on Cu's site (2 O) and from 1.99 to 2.10 Å with Cu on Ga's site (6 O, which end at 1.99 to 2.39 Å). The distances that shorten by 0.4 Å or more, to under 3.6 Å, are 2 Cu–Ga from 2.97 to 2.48 Å and 2 Ga–O from 3.50 to 3.09 Å. One Ga atom moves by 0.6 Å.", "The exchanged atoms' moments: Cu +0.7 μB, against +0.0 on its own site. Each is counted in a sphere whose size follows the atom's shortest bond, so part of a change can come from that. It has a moment of 2.00 μB. The crystal's gap in r²SCAN is 1.30 eV, and the swap leaves 1.0 electrons in it, about 0.3 eV above the valence band, and 2.0 empty states in it, about 0.9 eV above the valence band.", "A learned potential (PET-OMat) gave DFT its first guess, and found no other low minimum by pushing the atoms around this pair, leaving aside any in which it goes back."]}, "run_times": {"this_property": ["The learned potential PET-OMat, relaxations of a supercell with an antisite pair (100 atoms, 1 defect position): 2.1 min on 16 vCPUs (AMD EPYC).", "r²SCAN relaxation in a fixed cell, 3 runs (100 atoms, 2×2×2 k-mesh): from 4.9 min (4 steps) to 14 min (spin-polarised, 5 steps) on 16 vCPUs, summing to 29 min.", "r²SCAN single point, 2 runs (100 atoms, spin-polarised): 3.0 min (2×2×2 k-mesh) and 9.3 min (3×3×3 k-mesh) on 16 vCPUs (AMD EPYC).", "r²SCAN single point, 2 runs (4 atoms): 1 s (200 k-points) and 2 s (675 k-points) on 4 vCPUs (AMD EPYC).", "Together these used 12 vCPU-hours.", "Its runs, timed or not, include those on the perfect crystal."]}}